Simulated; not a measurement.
{"formula": "CsK5F6", "space_group": "C2/m", "property": "orbital make-up of the electronic states", "method": {"name": "r²SCAN, with Löwdin's projections of the states", "program": "our DFT code", "known_error": "In our tests on 61 crystals, our DFT code and VASP agreed within 0.05 eV on a centre and 1 point on a share nine times in ten, but another choice of orbitals often changes a share by 10 to 60% of itself, and typically moves a centre by 0.1 eV, or by 0.3 for an early metal's d and 0.7 for a metal's p."}, "notes": ["Our DFT code projects the states on free atoms' orbitals, made orthogonal by Löwdin's method, and our own script averages over energy, so counts and shares are approximate.", "A shell's centre is the mean energy of the middle 80% of its filled states, over all its element's atoms, and its marks are the means around their 10% and 90% points. Its count includes its share of the bonds, so a formally empty shell has one too.", "What a shell has below the lowest energy that is counted, as in the 2s bands of N, O and F, is left out, so its count can be short.", "Energies are from the valence-band top, and states are counted down to −12 eV, or −17 for Cs 5p and K 3p. A shell may have gaps between its marks, so its centre is a mean and needn't be a level. Weight in a distant band can pull a mark far out, and the centre too.", "The shares of the highest filled and the lowest empty state are means over any states that are degenerate with them. Those within 0.3 eV can differ, since a flatter band nearby can outweigh that state.", "The empty d shell of Cs isn't projected on, so the other atoms' shares take in part of that weight.", "These states are calculated without spin–orbit coupling, which would split Cs 5p.", "The remaining notes are on the crystal's structure and ground state.", "The gap of a halide in r²SCAN is typically 25 to 35% too narrow, by our tests."], "caution": "Some of these results are doubtful; see the notes after them.", "values": {"filled_shells": {"Cs 5p": {"electrons_per_atom": 5.9, "centre_eV": -5.01, "lower_mark_eV": -5.1, "upper_mark_eV": -3.8}, "K 3p": {"electrons_per_atom": 6.0, "centre_eV": -9.97, "lower_mark_eV": -10.2, "upper_mark_eV": -9.8}, "F 2p": {"electrons_per_atom": 5.8, "centre_eV": -0.42, "lower_mark_eV": -0.7, "upper_mark_eV": -0.1}}, "shares_within_0.3_eV_of_the_valence_band_top_percent": {"F 2p": 94, "the rest": 6}, "shares_within_0.3_eV_of_the_conduction_band_bottom_percent": {"F 2p": 1, "the rest": 99}, "shares_of_the_highest_filled_state_percent": {"F 2p": 93, "the rest": 7}, "shares_of_the_lowest_empty_state_percent": {"the rest": 100}}, "structure": {"cell": {"a": 6.683, "b": 11.56, "c": 6.665, "beta": 109.62}, "sites": [["Cs", "2a", 0, 0, 0], ["K", "2d", 0, 0.5, 0.5], ["K", "4g", 0, 0.3332, 0], ["K", "4h", 0, 0.1655, 0.5], ["F", "4i", 0.2663, 0, 0.7378], ["F", "8j", 0.2358, 0.3224, 0.7419]], "relaxed_in": "r²SCAN", "starting_structure": "a calculated one from the Alexandria database"}, "ground_state": {"method": "r²SCAN", "program": "our DFT code", "energy_above_hull_meV_per_atom": 19, "magnetic_order": "none"}, "notes_on_the_results": {"notes": ["The highest energy at which Cs 5p holds most of the states is −4.97 eV, and the next band begins 4.05 eV above that. The highest energy at which K 3p holds most of the states is −9.77 eV, and the next band begins 4.70 eV above that.", "The rest of the states lies in shells that aren't named, such as most elements' outer s, or in no orbital, as between the atoms. At the conduction-band bottom it is so large that the named shells are a poor description. Most metals' empty p shells aren't projected on, so their neighbours' counts and shares take in part of that weight."]}, "run_times": {"this_property": ["Our DFT code, r²SCAN single point with density of states (12 atoms, 100 k-points, 900-point k-mesh for the density of states): 31 s on 16 vCPUs (Intel Xeon)."]}}